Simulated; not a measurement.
{"step": "NiCp(NO)* → Ni(NO)* + (Cp)*", "covered_by": "Cl*, 6 in the cell, or 5.2 a nm²", "abbreviations": {"Cp": "cyclopentadienyl, C5H5"}, "face": "NiSi(111)", "about": "Part of a network of reactions for the thermal atomic layer deposition of NiSi on itself. The slab was cut from the crystal at rev-vdW-DF2's lattice (a = 5.156, b = 3.364, c = 5.600 Å), and is 8.2 Å thick, with its lowest 57% of atoms held and Ni and Si outermost. In rev-vdW-DF2 it had the lowest surface energy, by only 1 to 3%, of 39 endings of 9 low-index faces that aren't polar, each in its smallest cell, at chemical potentials midway between those of the film's equilibria with its two neighbouring solids. In rev-vdW-DF2's tests of this slab with Cl, CO and an adatom, a finer k-mesh than the energies' moved an energy of adsorption by up to 0.01 eV (0.8%), a wider cell (where the site was the same) by 0.009 eV (0.7%), and more held layers by 0.03 eV (2.3%), where the percentages are of those energies' mean size.", "method": "Plane-wave PAW DFT in our DFT code. rev-vdW-DF2 made the structures and vibrations, from starts that learned potentials proposed, and r²SCAN+rVV10, optB88-vdW and RPBE are single points on those structures. optB88-vdW is close kin to rev-vdW-DF2, so their agreement shows little. RPBE has no dispersion, so it binds large fragments too weakly, to the slab and to each other. A star marks what is adsorbed. Energies are electronic, with no zero-point energy unless they say so. PET-MAD ran with D3 dispersion. The slab is Ni42Si48, with its lowest 51 atoms held, in a cell of 1.16 nm² by 27.5 Å, with a dipole correction. Its k-mesh is 2×2 shifted for structures and 3×3 shifted for energies, which are extrapolated from a Gaussian smearing of 0.2 eV. Each energy had a search for lower electronic states. rev-vdW-DF2's also tested for a magnet, and the other methods have spin only where it found one. In a bond or a structure the slab's atoms are marked (s) and the layer's (l), and z is from the slab's highest atom under the layer alone. Atoms count as bonded within 1.22 times the sum of their covalent radii plus 0.1 Å, and hollows of different stacking aren't told apart. Wavenumbers are with the slab held still, so by the reduced mass the stretch of a bond to one of its atoms is too low, by up to about half where that atom is much the lighter. The layer is held still too, so the stretch of a heavy atom's bond to one of its light atoms can be several times too low. The layer's copies are spectators, and whatever the equation names is added to them. Every structure has that same count, which stay whole on the slab but are arranged anew, and its energy is taken against the layer alone, as its own search arranged it, which needn't be the lowest way. What is added can squeeze the spectators into the rest of a small cell, which can cost more than on a wide face at this coverage. Only a metal atom that is added, bare or in a complex, may bond to spectators, and not if one of its ligands is their like. Any other bond to one counts as another species, and so as another step. Whether such a layer would form, or last at a process's temperature, isn't tested here. Each reactant and product is at its lowest found, in a cell of its own with the whole layer. But NiCp(NO)* was sought by landing the free molecule, so a lower form may lie behind a barrier. A path may pass through such a form, and the values still count from the given one.", "the_layer_alone_in_rev-vdW-DF2": {"copies_by_their_bonds": {"Cl to 1 Si": 6}}, "search": "The learned potential PET-MAD began 32 scans, tried tops in 96 further arrangements of the spectators, and refined the lowest. DFT tried 1 of its lowest paths, and a lower one may exist. Moves between sites, of the spectators too, are taken to be faster than the step.", "known_errors": ["Against 15 barriers of small molecules on Ru, Rh, Ir and NiAl, derived from measurements (three are those of functionals that match molecular beams, one of them RPBE), the mean absolute error was 0.41 eV (46% of the mean size) in rev-vdW-DF2, 0.50 (55%) in r²SCAN+rVV10, 0.35 (39%) in optB88-vdW and 0.16 (18%) in RPBE. On average rev-vdW-DF2 put the 7 from the gas 0.56 eV (77%) too low, the 5 splittings on the surface 0.29 eV (31%) too low and the 3 recombinations 0.28 eV (22%) too high. In rev-vdW-DF2, 29 differences between them of over 0.2 eV (0.87 on average) were 58% off, and 86% had the right sign. So rev-vdW-DF2 missed our pass mark (0.2 eV and 25%, with differences under 50% off and 85% right in sign). RPBE met it. Trends between faces are barely tested. No measured case had a halogen, a precursor or a large ligand, or was on Mo or a silicide.", "In all 26 whole reactions that were checked against tabulated enthalpies (of metal halides, carbonyls and RuO₄), all four methods put the way from the gaseous precursor to the film too far uphill, by a mean 1.6 to 1.9 eV a molecule (47% to 57% of the mean size). Their spread doesn't show this error, and how it's shared among the steps is unknown.", "That check is of clean faces. Among spectators only two values were checked, water's binding among O on Ru and CO's barrier to burning among O on Rh (with 0.44 of a layer, against the measured 0.5), and the mean absolute error was 0.18 eV (20% of the mean size) in rev-vdW-DF2, 0.33 (37%) in r²SCAN+rVV10, 0.18 (21%) in optB88-vdW and 0.27 (30%) in RPBE. These are too few for a pass.", "A lower arrangement may exist. A fragment that is no step's reactant has seldom had such a start.", "Of 161 random states and tops on covered faces, a search twice as long from another seed found one lower by over 0.1 eV for 29 (18%), by 1.12 eV at most, and only a higher one for 25. It found one for 1 of the 2 that had none.", "In 14 random cases with no spin in the narrower cells, VASP's r²SCAN+rVV10 gave the saddles' heights over their two ends within 0.008 eV of this program's on average (1.0% of their mean size), and 0.04 eV at worst."], "outcome": "The top is a saddle that was converged on DFT's forces, with a negative curvature along its mode. DFT relaxations from its two sides gave the structures before and after it. Those could stop at 0.05 eV/Å, so either may be a shelf and no true minimum. It's the highest point of a path of several stages, not all of which DFT followed. The reactants are still whole on both sides of this saddle, so it only changes how they're bound. A further search went on from there towards the products, and its top lies 0.03 eV lower in rev-vdW-DF2.", "top_above_the_reactants_eV": {"covered": {"rev-vdW-DF2": 2.0, "r²SCAN+rVV10": 2.16, "optB88-vdW": 1.97, "RPBE": 2.04, "range": "0.19 eV, 9% of their mean size (0.19 eV without RPBE)"}, "clean": {"rev-vdW-DF2": 1.15, "r²SCAN+rVV10": 1.25, "optB88-vdW": 1.18, "RPBE": 1.53}}, "top_above_the_free_molecule_eV": {"covered": {"rev-vdW-DF2": 0.21, "r²SCAN+rVV10": -0.07, "optB88-vdW": 0.09, "RPBE": 2.46, "range": "2.53 eV, 358% of their mean size (0.28 eV without RPBE)", "signs": "differ"}, "clean": {"rev-vdW-DF2": -1.62, "r²SCAN+rVV10": -2.02, "optB88-vdW": -1.68, "RPBE": 0.2}}, "entrance": "PET-MAD pressed the molecule through the layer onto the slab and lifted it off in several ways, and DFT relaxed only the highest point of the lowest one or two, with the height of its centre held and springs that keep its bonds from stretching far, which can raise it. A point whose layer then moved by over 0.8 Å is passed over, so the easiest way in may be lower. It lay 4.6 Å from the slab, and at -0.18 eV against the free molecule in rev-vdW-DF2. So no clear barrier over the gas was seen, but the potential may hide one further in.", "rates": {"about": "By transition-state theory, at kT/h over the highest in free energy of the top and the two sides, with no tunnelling, diffusion or count of equivalent paths. Where two fragments meet, a constant is per site, and is to be multiplied by both coverages. The adsorbate's atoms vibrate harmonically on a rigid slab, with imaginary modes and those under 50 cm⁻¹ raised to that, which understates the entropy of what is loosely bound. They leave out the layer's own vibrations and the entropy of its arrangements. The products apart have no energy here, so no rise to them is counted.", "°C": [200, 300, 400], "forward": {"rev-vdW-DF2_zero_point_change_to_the_top_eV": -0.02, "rev-vdW-DF2_prefactor_over_the_top_at_300_°C_per_s": "2.6e+12", "log10_rate_constant_per_s": {"rev-vdW-DF2": [-8.7, -5.0, -2.4], "r²SCAN+rVV10": [-10.4, -6.4, -3.6], "optB88-vdW": [-8.4, -4.7, -2.2], "RPBE": [-9.1, -5.4, -2.7], "range": [2.0, 1.7, 1.4], "range_without_RPBE": [2.0, 1.7, 1.4]}}, "from_the_gas": {"about": "Of an ideal gas that is trapped at every collision, and then either leaves or takes this step, on 15 sites a nm². It assumes a free way to where the path begins, which may be a ready hole in the layer, so the real chance may be orders of magnitude lower.", "collisions_per_site_and_s_at_10_Pa": [6500.0, 5900.0, 5500.0], "log10_chance_per_collision_if_the_way_in_is_free": {"rev-vdW-DF2": [-8.7, -8.2, -7.9], "r²SCAN+rVV10": [-5.8, -5.8, -5.8], "optB88-vdW": [-7.5, -7.2, -7.0], "RPBE": [-32.7, -28.0, -24.7], "range": [26.9, 22.2, 18.9], "range_without_RPBE": [2.9, 2.4, 2.1]}}}, "in_rev-vdW-DF2": {"apart": {"NiCp(NO)*": "Ni to 2 Si; N to 1 Ni and 2 Si; O to 1 Si"}, "along_the_path": {"before": {"eV_against_the_top_on_the_structures_mesh": -1.98, "parting_Ni1–C8_Å": 2.13, "bonded": "Ni to 2 Si; N to 1 Ni and 2 Si; O to 1 Si"}, "top": {"eV_against_the_top_on_the_structures_mesh": 0.0, "parting_Ni1–C8_Å": 2.15, "bonded": "Ni to 2 Ni and 3 Si; C to 1 Si; N to 1 Ni and 1 Si; O to 1 Si"}, "after": {"eV_against_the_top_on_the_structures_mesh": -0.09, "parting_Ni1–C8_Å": 2.15, "bonded": "Ni to 2 Ni and 4 Si; C to 1 Si; N to 1 Ni and 1 Si; O to 1 Si"}}, "at_the_top": {"bonds_to_the_slab_Å": {"Ni1–Si(s)": [2.15, 2.18, 2.53], "Ni1–Ni(s)": [2.69, 2.69], "C6–Si(s)": [2.03], "N12–Si(s)": [1.74], "N12–Ni(s)": [2.0], "O13–Si(s)": [1.73]}, "own_bonds_Å": {"C2–C4": 1.38, "C4–C6": 1.46, "Ni1–C8": 2.15, "C6–C8": 1.5, "C2–C10": 1.42, "C8–C10": 1.41, "Ni1–N12": 1.87, "N12–O13": 1.42}, "bader_charge_e": -2.29, "bader_charges_e": {"Ni1": -0.05, "C2": -0.02, "C4": -0.03, "C6": -0.49, "C8": -0.13, "C10": -0.03, "N12": -1.02, "O13": -0.92}, "work_function_eV": {"the_layer_alone": 5.55, "with_it": 5.1}, "wavenumbers_cm-1": "92 102 111 115 161 191 205 241 270 329 355 493 548 601 617 628 745 775 799 809 826 878 914 934 940 996 1061 1072 1106 1202 1268 1358 1403 1469 3013 3114 3133 3151 3169", "to_the_nearest_spectators_Å": ["H9–Cl(l) 2.53", "O13–Cl(l) 2.77", "H3–Cl(l) 2.79"], "structure_Å": "Ni1 0.00 0.00 0.22; C2 -1.42 0.50 3.26; H3 -2.28 0.09 3.78; C4 -1.25 1.83 2.92; H5 -1.97 2.62 3.12; C6 0.00 2.01 2.20; H7 0.64 2.87 2.45; C8 0.61 0.63 2.18; H9 1.68 0.45 2.11; C10 -0.29 -0.23 2.82; H11 -0.13 -1.30 2.97; N12 -0.46 -1.81 0.15; O13 -0.08 -2.79 1.11; Ni(s) 1.40 1.60 -1.44; Si(s) -1.96 -1.37 -0.61; Ni(s) -2.39 0.94 -0.57; Si(s) -0.39 2.15 0.21; Si(s) 1.90 -0.53 -0.63; Ni(s) 0.42 -2.15 -1.62; Si(s) 1.09 -3.64 0.17; Cl(l) 3.26 2.42 2.04; Cl(l) 1.75 -4.67 2.00; Cl(l) -4.42 -0.55 2.10"}}, "notes": ["In RPBE the reactant lies above the free molecule at this structure, so barriers and rates from that state mean little there."], "doubts": ["Some of these results are doubtful; see the notes after them."], "notes_on_the_results": {"doubts": ["On a rigid slab the saddle has no imaginary mode, so its lowest one is left out of the rates.", "The top, with the layer, moves an atom of the slab by about 0.89 Å, so it doesn't simply lie on the face as that was cut."]}, "run_times": ["a search for a fragment's layers with the learned potential PET-MAD (106 atoms): 2,197 s on 16 vCPUs (AMD EPYC).", "anneals by molecular dynamics, and relaxations with a learned potential, and not DFT (96 atoms): 116 s on one shared H100.", "relaxations with a learned potential, and not DFT (96 atoms): 2 s on one shared H100.", "rev-vdW-DF2 relaxation of a slab in our DFT code, 5 runs (96 atoms): 45 to 149 s each on 16 vCPUs (AMD EPYC, Intel Xeon).", "rev-vdW-DF2 single point on a slab in our DFT code, with a search for lower electronic states, 4 runs (96 to 109 atoms): 64 to 567 s each on 16 vCPUs (AMD EPYC, Intel Xeon).", "a search for a fragment's poses with the learned potential PET-MAD (103 atoms): 1,452 s on 16 vCPUs (AMD EPYC).", "a search for a step's saddles with the learned potential PET-MAD, 3 runs (103 to 109 atoms): 1,118 to 5,890 s each on 16 vCPUs (AMD EPYC).", "a search for a fragment's poses among spectators with the learned potential PET-MAD (109 atoms): 983 s on 16 vCPUs (AMD EPYC).", "rev-vdW-DF2 search for a saddle and its ends in our DFT code, with the learned potential PET-MAD choosing the steps, 2 runs (109 atoms): 909 to 1,189 s each on 16 vCPUs (AMD EPYC).", "r²SCAN+rVV10 single point on a slab in our DFT code, with a search for lower electronic states, 2 runs (96 to 109 atoms): 233 to 299 s each on 16 vCPUs (Intel Xeon).", "optB88-vdW single point on a slab in our DFT code, with a search for lower electronic states, 2 runs (96 to 109 atoms): 81 to 155 s each on 16 vCPUs (AMD EPYC, Intel Xeon).", "RPBE single point on a slab in our DFT code, with a search for lower electronic states, 2 runs (96 to 109 atoms): 42 to 57 s each on 16 vCPUs (AMD EPYC).", "rev-vdW-DF2 force constants of an adsorbate by finite differences in our DFT code, 3 runs (109 atoms): 408 to 1,808 s each on 16 vCPUs (AMD EPYC, Intel Xeon)."]}